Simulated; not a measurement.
{"formula": "GdV2O4", "space_group": "C2", "property": "magnetic ground state among collinear orders", "method": {"name": "r²SCAN+U (U = 1 eV on V)", "program": "dft", "known_error": "On oxides and halides with a U in our tests, it told rightly whether a magnet has a net moment or is an antiferromagnet in 158 of 184, missed measured ordered moments by 0.3 μB on average, and gave an order to 10 of 11 that really have none. Its competing phases and elements may have used one too. Put on one zero, their energies agreed within 0.13 meV per atom in nine of ten, but about one magnetic run in fifty ended in another state."}, "notes": ["The moments are spins alone, and a site's is that within a sphere whose radius is about 0.4 of its atom's shortest bond.", "A label such as Gd2 counts that element's sites, in the structure's order.", "In our tests on oxides, the gap in r²SCAN with a U missed measured ones by 0.5 eV on average, and was about as often too wide as too narrow.", "With a U, an order of the d orbitals can distort a crystal far more than it really does."], "caution": "Some of these results are doubtful; see the notes after them.", "values": {"magnetic_order": "antiferromagnetic", "kind_of_order_is_decided_in_this_method": true, "net_moment_μB_per_formula_unit": 0.0, "site_moments_μB": {"Gd2": [6.83, -6.83], "Gd1": [6.82, -6.82], "V1": [1.8, -1.8], "V2": [1.82, -1.82]}, "list_of_orders": [{"order": "spins opposed in none of the V–V pairs at 2.94 Å, all at 3.02 Å, all of the Gd–Gd pairs at 3.84 Å and half of the Gd–V pairs at 3.13 Å", "energy_meV_per_magnetic_atom": -54}, {"order": "spins opposed in none of the V–V pairs at 2.94 Å, all at 3.02 Å, none of the Gd–Gd pairs at 3.84 Å and half of the Gd–V pairs at 3.13 Å", "energy_meV_per_magnetic_atom": -54}, {"order": "spins opposed in none of the V–V pairs at 2.94 Å, half at 3.02 Å, half of the Gd–Gd pairs at 3.84 Å and 1/4 of the Gd–V pairs at 3.13 Å", "energy_meV_per_magnetic_atom": -29}, {"order": "Gd opposed to V (spins opposed in none of the V–V pairs at 2.94 Å, none at 3.02 Å, none of the Gd–Gd pairs at 3.84 Å and all of the Gd–V pairs at 3.13 Å)", "energy_meV_per_magnetic_atom": -29}, {"order": "spins opposed in all of the V–V pairs at 2.94 Å, none at 3.02 Å, all of the Gd–Gd pairs at 3.84 Å and half of the Gd–V pairs at 3.13 Å", "energy_meV_per_magnetic_atom": -28}, {"order": "the ground state's order (spins opposed in all of the V–V pairs at 2.94 Å, half at 3.02 Å, half of the Gd–Gd pairs at 3.84 Å and half of the Gd–V pairs at 3.13 Å)", "energy_meV_per_magnetic_atom": -24}, {"order": "parallel spins", "energy_meV_per_magnetic_atom": 0}]}, "structure": {"cell": {"a": 9.51, "b": 6.943, "c": 6.81, "beta": 134.21}, "sites": [["Gd", "2a", 0, 0, 0], ["Gd", "2b", 0, 0.2473, 0.5], ["V", "4c", 0.0063, 0.6254, 0.7544], ["V", "4c", 0.2478, 0.8696, 0.7538], ["O", "4c", 0.0019, 0.3365, 0.1851], ["O", "4c", 0.0021, 0.9128, 0.3186], ["O", "4c", 0.1827, 0.5818, 0.681], ["O", "4c", 0.1831, 0.6585, 0.1854]], "relaxed_in": "r²SCAN+U (U = 1 eV on V)", "starting_structure": "a calculated one from the Open Quantum Materials Database"}, "ground_state": {"method": "r²SCAN+U", "program": "dft", "energy_above_hull_meV_per_atom": 54}, "notes_on_the_results": {"notes": ["By their coarse meshes of k-points, the list's energies can be several meV off.", "The crystal's structure is within 0.1 Å of space group Fddd.", "The crystal's relaxation began in space group I4_1/amd with 14 atoms in the primitive cell, and didn't keep that symmetry.", "V spins are parallel out to 2.86 Å, and opposed in all of the V1–V2 pairs at 2.99 Å and in all at 3.01 Å. Gd spins are opposed in half of the Gd1–Gd2 pairs at 3.81 Å and in half at 3.83 Å.", "This is the lowest state found from 20 collinear starts. The list's distances and energies, per Gd or V atom, are from rougher runs with fewer k-points, on the structure relaxed from parallel spins. With the two compared states relaxed and with the full k-points, this state lies 66 meV per Gd or V atom below parallel spins. The order that is lowest in the list ends 0.2 meV per Gd or V atom above this one. The list leaves out further states, from −29 up. In the list, the states at −54, −28 and 0 are metals.", "This order ends lower than in the list, after a relaxation that strains the crystal by up to 3.4% and shifts atoms by up to 0.05 Å.", "The electrons with a U may settle in several states, and this is the lowest that a search found in this cell. The orbitals with a U have less symmetry than the starting structure, and the atoms were free to follow."]}}